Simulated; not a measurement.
{"formula": "TlGdW2O8", "space_group": "P-3m1", "property": "magnetic ground state among collinear orders", "method": {"name": "r²SCAN", "program": "dft", "known_error": "On compounds whose moments are Gd's in our tests, it told rightly whether a magnet has a net moment or is an antiferromagnet in 74 of 88, and gave a net moment to 14 of the 68 antiferromagnets. Its competing phases and elements may have used any of our builds. Put on one zero, their energies agreed within 0.13 meV per atom in nine of ten, but about one magnetic run in fifty ended in another state."}, "notes": ["The moments are spins alone, and a site's is that within a sphere whose radius is about 0.4 of its atom's shortest bond.", "The values with spin–orbit coupling rest on a further run, with no atom moved and the spins started along c. All the others leave it out.", "In a wide-gap oxide of Ti, V, Nb, Ta, Mo or W, the gap in r²SCAN is typically 0 to 15% below the measured edge of absorption, by our tests.", "With spin–orbit coupling a gap in r²SCAN is usually too narrow, so it needn't be nearer the real one than the gap without."], "caution": "Some of these results are doubtful; see the notes after them.", "structure": {"cell": {"a": 6.037, "c": 7.583}, "sites": [["Tl", "1a", 0, 0, 0], ["Gd", "1b", 0, 0, 0.5], ["W", "2d", "1/3", "2/3", 0.236], ["O", "2d", "1/3", "2/3", 1.0069], ["O", "6i", 0.1714, 0.8286, 0.3134]], "relaxed_in": "r²SCAN", "starting_structure": "a calculated one from the Open Quantum Materials Database"}, "values": {"magnetic_order": "ferromagnetic", "kind_of_order_is_decided_in_this_method": false, "net_moment_μB_per_formula_unit": 7.0, "magnetisation_T": 0.34, "site_moments_μB": {"Gd": 6.86}, "with_spin_orbit": {"sizes_of_spin_moments_μB": {"Gd": 6.83}, "net_spin_moment_μB_per_formula_unit": 6.97}, "without_it_on_the_same_k_points": {"sizes_of_spin_moments_μB": {"Gd": 6.86}, "net_spin_moment_μB_per_formula_unit": 7.0}, "list_of_orders": [{"order": "spins opposed in 2/3 of the Gd–Gd pairs at 6.04 Å and none at 7.58 Å", "energy_meV_per_magnetic_atom": -0.2}, {"order": "spins opposed in 2/3 of the Gd–Gd pairs at 6.04 Å and all at 7.58 Å", "energy_meV_per_magnetic_atom": -0.2}, {"order": "parallel spins", "energy_meV_per_magnetic_atom": 0}, {"order": "spins opposed in none of the Gd–Gd pairs at 6.04 Å and all at 7.58 Å", "energy_meV_per_magnetic_atom": 0.0}]}, "ground_state": {"method": "r²SCAN", "program": "dft", "energy_above_hull_meV_per_atom": 72}, "notes_on_the_results": {"notes": ["By their coarse meshes of k-points, the list's energies can be several meV off.", "The lowest orders that were compared lie within 1 meV per magnetic atom of each other, so in this method the crystal would order only below about 10 K, if at all, unless other pairs of spins couple more strongly.", "The crystal lies 72 meV per atom above another structure of this formula, one from the Materials Project in space group C2/c.", "The magnetic order is undecided, since the lowest states are too close to rank with confidence. One of them has opposed spins and no net moment, and the values are for another.", "No state is clearly lower than this one, of those found from four collinear starts. The list's distances and energies, per Gd, are from rougher runs with fewer k-points, on the structure relaxed from parallel spins. With the full k-points, and relaxed only where that promised a gain, the best other state lies 0.2 meV per Gd lower. That is so slight that parallel spins are shown by convention. The gap depends on the order: in r²SCAN and on the same k-points, another state, with opposed spins and no net moment, has a gap that is 0.09 eV wider."]}}